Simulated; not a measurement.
{"formula": "Zr6Fe2Zn", "space_group": "Immm", "property": "Bader charges", "method": {"name": "r²SCAN, with Bader's analysis of the density", "program": "our DFT code", "known_error": "In our tests on over 100 crystals, our DFT code's and VASP's mean charges of an element differed by 0.01 e in the median, and by about 0.3 e at most, in perchlorates, where our DFT code's match a calculation with all the electrons."}, "notes": ["Sites are numbered by element in the order of the structure's list, and are given only where an element's atoms differ by 0.05 e or more.", "A Bader charge is not an oxidation state: in a salt it's usually smaller, and in an alloy it also counts how the atoms share the space.", "Our own script averages the atoms' charges, and gives any maximum of the density on a bond between two like atoms of a non-metal or metalloid to those atoms.", "Electrons between the atoms, as in an electride, count as an atom's unless the density has a maximum there.", "The remaining notes are on the crystal's structure and ground state.", "r²SCAN puts the magnetic metals Cr, Fe and Co too low in energy beside many of their compounds, so one that has been made can seem unstable, most of all where that element is among its competing phases.", "r²SCAN can give a metal moments that are too large, or that the real one lacks, and can choose the wrong order."], "caution": "The crystal's structure or ground state is in some doubt; see the notes after the results.", "structure": {"cell": {"a": 8.502, "b": 8.665, "c": 9.642}, "sites": [["Zr", "8l", 0, 0.3019, 0.2342], ["Zr", "8m", 0.1923, 0, 0.1764], ["Zr", "8n", 0.2891, 0.3112, 0], ["Fe", "4g", 0, 0.1702, 0], ["Fe", "4i", 0, 0, 0.3786], ["Zn", "2b", 0, 0.5, 0.5], ["Zn", "2d", 0.5, 0, 0.5]], "relaxed_in": "r²SCAN", "starting_structure": "a calculated one from the Alexandria database"}, "values": {"mean_charges_e": {"Zr": 0.87, "Fe": -1.92, "Zn": -1.38}, "charges_of_unlike_sites_e": {"Zr1": 0.69, "Zr2": 0.87, "Zr3": 1.04, "Fe1": -1.89, "Fe2": -1.94, "Zn1": -1.55, "Zn2": -1.21}, "mean_basin_volumes_Å3": {"Zr": 18.8, "Fe": 20.8, "Zn": 23.4}}, "ground_state": {"method": "r²SCAN", "program": "our DFT code", "energy_above_hull_meV_per_atom": 122, "magnetic_order": "antiferromagnetic"}, "notes_on_the_results": {"notes": ["The remaining notes are on the crystal's structure and ground state.", "In its magnetic order, a distortion strains the crystal by up to 0.3%, which is averaged out in the structure that is given."]}, "run_times": {"this_property": ["Our DFT code, r²SCAN single point with Bader charges (36 atoms, 128 k-points, spin-polarised): 6.4 min on 16 vCPUs (Intel Xeon)."]}}